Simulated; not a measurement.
{"formula": "YCo4Sn2Ge4", "space_group": "I-42m", "property": "relaxed structure and formation energy", "method": {"name": "r²SCAN", "program": "dft", "known_error": "On alloys and other crystals with few anions or none in our tests, it missed measured formation enthalpies by 0.05 eV per atom and volumes by 1.5% on average. Its competing phases and elements may have used any of our builds. Put on one zero, their energies agreed within 0.13 meV per atom in nine of ten, but about one magnetic run in fifty ended in another state."}, "notes": ["A learned potential took the relaxation's first steps, and DFT finished it. No distortion of lower symmetry was looked for, except any that an order of spins or orbitals brings, so the crystal may be unstable against one.", "The values with spin–orbit coupling rest on a further run, with no atom moved. All the others leave it out.", "The hull is built from a list of measured and predicted phases of these elements, in the same method. Most of those were relaxed by a learned potential and then loosely by DFT, which in a few left the potential's cell as it was.", "In our tests the cohesive energies of 22 transition metals missed by 0.4 eV per atom on average, and a compound carries its elements' errors in proportion.", "The states at the Fermi level are averaged over about 0.1 eV.", "Our list of phases has no other structure of this formula, so none was compared.", "r²SCAN puts the magnetic metals Cr, Fe and Co too low in energy beside many of their compounds, so one that has been made can seem unstable, most of all where that element is among its competing phases. In our tests, the formation energies of CoSb, Co₂P, Zr₂Co, HfCo₂, FeGe, FeSi and Cr₃Si lay about 0.1 to 0.2 eV per atom above measured ones, but those of Pt's alloys with Cr or Fe (CrPt₃, FePt, FePt₃ and Fe₃Pt) lay about as far below. r²SCAN puts grey tin, the reference for Sn, about 0.1 eV per atom too far below white tin, the metal (against the real difference in Mehl et al., arXiv:2010.07168). So a metal's formation energy can be about 0.1 eV too high for each Sn atom, as our fit to measured intermetallics also finds, with a wide scatter. That changes its energy above the hull only where elemental Sn is a competing phase."], "structure": {"cell": {"a": 6.539, "c": 8.357}, "sites": [["Y", "2a", 0, 0, 0], ["Co", "8i", 0.1654, 0.1654, 0.4059], ["Sn", "4c", 0, 0.5, 0], ["Ge", "8i", 0.1771, 0.1771, 0.6962]], "relaxed_in": "r²SCAN", "before_relaxation": {"source": "a calculated one from the Open Quantum Materials Database", "space_group": "I-42m", "cell": {"a": 6.6, "c": 8.412}, "sites": [["Y", "2a", 0, 0, 0], ["Co", "8i", 0.1664, 0.1664, 0.4073], ["Sn", "4c", 0, 0.5, 0], ["Ge", "8i", 0.1758, 0.1758, 0.6977]]}}, "values": {"formation_energy_eV_per_atom": -0.226, "energy_above_hull_meV_per_atom": 65, "cohesive_energy_eV_per_atom": 4.32, "band_gap_eV": 0.0, "states_at_fermi_level_per_eV_per_atom": 0.36, "unenhanced_sommerfeld_coefficient_mJ_per_K2_per_mol_of_atoms": 0.84, "density_g_per_cm3": 7.92, "volume_Å3_per_atom": 16.24, "magnetic_order": "none", "formation_energy_with_spin_orbit_eV_per_atom": -0.226, "band_gap_with_spin_orbit_eV": 0.0, "states_at_fermi_level_with_spin_orbit_per_eV_per_atom": 0.36, "dimensions_of_bonding": 3, "is_polar": false, "nearest_neighbours_Å": {"Co–Ge": 2.28, "Co–Sn": 2.56, "Y–Ge": 3.02}, "neighbours": {"Y": "8 Ge (4 at 3.02 and 4 at 3.41 Å), 4 Co at 3.19 Å and 4 Sn at 3.27 Å", "Co": "4 Ge (1 at 2.28, 2 at 2.40 and 1 at 2.43 Å), 2 Sn at 2.56 Å, 2 Co at 2.67 Å and 1 Y at 3.19 Å [1 more Co at 3.06 Å]", "Sn": "4 Co at 2.56 Å, 4 Ge at 2.91 Å and 2 Y at 3.27 Å", "Ge": "4 Co (1 at 2.28, 2 at 2.40 and 1 at 2.43 Å), 2 Sn at 2.91 Å, 2 Y at 3.02 and 3.41 Å and 1 Ge at 3.27 Å"}, "lowest_mixture_of_other_formulas": [{"formula": "YCo2Ge2", "space_group": "I4/mmm", "share_of_atoms": 0.455, "formation_energy_eV_per_atom": -0.557, "structure_is_from": "the Materials Project"}, {"formula": "CoGe", "space_group": "Pnma", "share_of_atoms": 0.364, "formation_energy_eV_per_atom": -0.104, "structure_is_by_analogy": true}, {"formula": "Sn", "share_of_atoms": 0.182}], "energy_above_that_mixture_meV_per_atom": 65}, "notes_on_the_results": {"notes": ["The formation energy is relative to hcp Y (ferromagnetic in r²SCAN, unlike the real metal; the moments lower that metal by about 40 meV per Y atom), ferromagnetic fcc Co (lower in r²SCAN than its usual form), grey Sn and diamond Ge.", "No lower state came from starting with parallel or opposed spins."]}, "run_times": {"relaxation_and_ground_state": ["The learned potential PET-OMat, first guess at the structure, which DFT may not use (11 atoms): 12 s on 4 vCPUs (Intel Xeon).", "r²SCAN single point, 7 runs (11 atoms): from 12 s (192 k-points, light settings) to 34 s (192 k-points, spin-polarised, light settings) on 4 vCPUs (AMD EPYC), summing to 2.6 min.", "r²SCAN single point, 4 runs (spin-polarised, light settings): from 17 s (11 atoms, 192 k-points) to 29 s (22 atoms, 96 k-points) on 16 vCPUs (AMD EPYC), summing to 90 s.", "r²SCAN relaxation (11 atoms, 192 k-points, 5 steps): 28 s on 4 vCPUs (AMD EPYC).", "r²SCAN single point with band energies (11 atoms, 7×7×7 k-mesh, bands at 114 k-points): 14 s on 16 vCPUs (AMD EPYC).", "r²SCAN single point with density of states (11 atoms, 5×5×5 k-mesh, 10×10×10 k-mesh for the density of states): 32 s on 4 vCPUs (AMD EPYC).", "r²SCAN+SOC single point with density of states (11 atoms, 5×5×5 k-mesh, 10×10×10 k-mesh for the density of states): 28 s on 16 vCPUs (AMD EPYC).", "Together these used 51 vCPU-minutes."]}}